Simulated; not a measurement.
{"formula": "Ti3FeRh2", "space_group": "Cmmm", "property": "Bader charges", "method": {"name": "r²SCAN, with Bader's analysis of the density", "program": "our DFT code", "known_error": "In our tests on over 100 crystals, our DFT code's and VASP's mean charges of an element differed by 0.01 e in the median, and by about 0.3 e at most, in perchlorates, where our DFT code's match a calculation with all the electrons."}, "notes": ["A Bader charge is not an oxidation state: in a salt it's usually smaller, and in an alloy it also counts how the atoms share the space.", "Our own script averages the atoms' charges, and gives any maximum of the density on a bond between two like atoms of a non-metal or metalloid to those atoms.", "Electrons between the atoms, as in an electride, count as an atom's unless the density has a maximum there.", "The remaining notes are on the crystal's structure and ground state.", "r²SCAN puts the magnetic metals Cr, Fe and Co too low in energy beside many of their compounds, so one that has been made can seem unstable, most of all where that element is among its competing phases.", "r²SCAN can give a metal moments that are too large, or that the real one lacks, and can choose the wrong order."], "structure": {"cell": {"a": 4.333, "b": 12.981, "c": 3.054}, "sites": [["Ti", "2a", 0, 0, 0], ["Ti", "4i", 0, 0.3408, 0], ["Fe", "2c", 0.5, 0, 0.5], ["Rh", "4j", 0, 0.1687, 0.5]], "relaxed_in": "r²SCAN", "starting_structure": "a calculated one, made by putting other elements into a structure from the Materials Project or the Crystallography Open Database and relaxing it with the learned potential PET-OMat"}, "values": {"mean_charges_e": {"Ti": 1.37, "Fe": -1.01, "Rh": -1.55}, "mean_basin_volumes_Å3": {"Ti": 9.7, "Fe": 16.2, "Rh": 20.2}}, "ground_state": {"method": "r²SCAN", "program": "our DFT code", "energy_above_hull_meV_per_atom": 17, "magnetic_order": "ferromagnetic"}, "run_times": {"this_property": ["Our DFT code, r²SCAN single point with Bader charges (6 atoms, 1,024 k-points, spin-polarised): 99 s on 4 vCPUs (AMD EPYC)."]}}